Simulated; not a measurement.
{"formula": "Zr5Sn", "space_group": "P-62m", "property": "optical response and colour of a metal", "method": {"name": "r²SCAN", "program": "dft", "known_error": "In our tests on 21 metals, its reflectance near 633 nm missed the measured one by 4 percentage points in the median, but by 19 to 28 in copper, TiN and AuAl₂, and in an earlier test by 38 in VN."}, "notes": ["The spectrum is that of independent particles, without local fields or spin–orbit coupling. The free electrons' damping isn't calculated, but taken as 0.1 eV. The transitions between bands are smeared by 0.1 eV, and their lifetimes, which would smooth peaks and dips, are left out.", "A reflectance is a flat surface's at normal incidence, and the colour is that of its mirror reflection in daylight. They and ε are means over polarisations. The film is free-standing and has that mean ε, and the sunlight is AM1.5G. The sphere is far smaller than the wavelength, and a value for a range is a mean over photon energy.", "The lowest plasmon is taken as the first energy at which ε₁ rises through zero with an ε₂ under 2, or under 5 if that zero is sharp. The strongest peak of energy loss can lie far higher. Over 8 eV ε₁ often grazes zero, so the plasmon can be many eV wide, and another zero could have counted. Its energy hasn't been tested against measurement."], "caution": "The crystal's structure or ground state is in some doubt; see the notes after the results.", "values": {"unscreened_plasma_energy_of_free_electrons_eV": 2.6, "least_unscreened_plasma_energy_over_polarisations_eV": 2.19, "polarisation_of_plasmon_and_onset": "along c", "lowest_plasmon_eV": 16.44, "interband_onset_eV": null, "reflectance_percent": {"450 nm": 56, "550 nm": 57, "633 nm": 62, "650 nm": 62}, "permittivity_at_633_nm": {"ε1": -4.0, "ε2": 30}, "interband_ε2": {"0.5 eV": 48, "0.75 eV": 50, "1 eV": 48, "1.25 eV": 40, "1.5 eV": 31, "2 eV": 28, "3 eV": 15, "5 eV": 9.8}, "plasmonic_quality_−ε1/ε2_at_633_nm": 0.14, "colour_CIELAB": {"L*": 81, "a*": 2, "b*": 3, "C*": 3}, "sunlight_absorbed_by_an_opaque_piece_percent": 40, "daylight_through_a_10_nm_film_percent": 19, "width_of_hyperbolic_range_eV": 0.0, "absorption_of_a_small_sphere_in_water_um2_per_um3": {"400 to 700 nm": 13, "700 to 1350 nm": 3.8}, "mean_interband_ε2_from_800_to_2500_nm": 43}, "structure": {"cell": {"a": 5.561, "c": 5.135}, "sites": [["Zr", "2c", "1/3", "2/3", 0], ["Zr", "3g", 0.319, 0, 0.5], ["Sn", "1a", 0, 0, 0]], "relaxed_in": "r²SCAN", "starting_structure": "a calculated one from the Alexandria database"}, "ground_state": {"method": "r²SCAN", "program": "dft", "energy_above_hull_meV_per_atom": 84, "magnetic_order": "none"}, "notes_on_the_results": {"notes": ["The free electrons' plasma energy is 2.60 eV (2.2 across c and 3.3 along c). The plasmon is given for light polarised along c, where the crystal conducts best. That polarisation's ε₁ first rises through zero at 0.47 eV, but with an ε₂ of 46 that is too damped to count as a plasmon. The lowest zero that is sharp, or has little loss, is the plasmon at 16.44 eV.", "For light polarised along c, the ε₂ of the transitions between bands is already over 1 at 0.3 eV, the lowest energy that is looked at, so no onset is given. A clear window, in which it stays under 1 just above the plasmon, is looked for only where the plasmon lies under 5 eV.", "At 633 nm, depending on the polarisation, it reflects 60% across c and 66% along c, a contrast of 6 points.", "The absorption of a small sphere of it in water has no strong, clear peak between 0.5 and 5 eV, but rises to 54 μm² per μm³ by 5 eV. The sphere's plasmon needs ε₁ near −3.5 and a small ε₂.", "From 0.96 eV to 1.37 eV, ε₁ is negative for one polarisation and positive for another. But to count as hyperbolic it has to be larger in size than ε₂ in both, and no such range is 0.05 eV wide. Within that stretch it comes nearest at 1.24 eV, where ε is 3.0 + 41i across c and −2.8 + 40i along c.", "The remaining notes are on the crystal's structure and ground state.", "Another structure of this formula, one from Alexandria in space group Cmmm, lies 51 meV per atom below the crystal."]}, "run_times": {"this_property": ["r²SCAN single point with independent-particle optics (6 atoms, 576 k-points, 105 bands, k·p interpolation between the k-points): 36 s on 4 vCPUs (AMD EPYC)."]}}